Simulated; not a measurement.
{"formula": "ZrCu5", "space_group": "F-43m", "property": "phonon spectrum", "method": {"name": "harmonic phonons by finite displacements in r²SCAN", "program": "The DFT code for the forces and phonopy 4.13 for the interpolation, with our own scripts for the force constants and sums", "known_error": "In our tests on crystals that r²SCAN makes metals without moments, the entropy at 298 K was typically 2% from the measured one and at worst 13% too low (13 crystals), the highest optical frequency at Γ, without any longitudinal shift, typically 4% and at worst 14% (14), and the zone's boundary wasn't tested."}, "notes": ["The force constants are from frozen waves at 6 distinct wavevectors, on a superlattice that is at least 13 Å across.", "The electrons are smeared by 0.15 eV, which weakens any anomaly that comes from the Fermi surface.", "The sums over the modes are given whether or not the crystal survives to each temperature, and leave out anharmonicity, thermal expansion and the electrons' part.", "The k-points can move a metal's low modes far: in our tests a denser mesh raised one by half in one metal, and made a large imaginary one real in another.", "An instability that the Fermi surface causes between the calculated wavevectors could be missed, as could a weak one to a uniform strain.", "The Debye temperature is that of a Debye spectrum with the same mean frequency, and can lie far from the usual one, which rests on the sound waves.", "The dispersion's lines are in the reciprocal axes of the conventional cell, and run from Γ up to the wave that doubles the primitive cell. A point with * is interpolated, which is least sure for the lowest branches, and can make a real mode imaginary."], "structure": {"cell": {"a": 6.824}, "sites": [["Zr", "4a", 0, 0, 0], ["Cu", "4c", 0.25, 0.25, 0.25], ["Cu", "16e", 0.6241, 0.6241, 0.6241]], "relaxed_in": "r²SCAN", "starting_structure": "a calculated one from the Materials Project"}, "values": {"has_imaginary_modes": false, "highest_frequency_cm-1": 355, "optical_frequencies_at_gamma_cm-1": [107, 107, 107, 121, 121, 121, 154, 154, 154, 199, 199, 260, 260, 260, 355], "frequencies_at_zone_boundary_cm-1": {"L": [81, 81, 101, 101, 103, 112, 128, 128, 154, 168, 168, 186, 186, 188, 244, 244, 253, 330], "X": [90, 90, 109, 109, 115, 117, 117, 139, 151, 158, 192, 193, 193, 201, 216, 216, 293, 300]}, "dispersion_cm-1": {"(ζ, 0, 0)": {"ζ = 0": [0, 0, 0, 107, 107, 107, 121, 121, 121, 154, 154, 154, 199, 199, 260, 260, 260, 355], "ζ = 1/4*": [35, 35, 60, 108, 108, 110, 120, 121, 121, 155, 157, 157, 196, 201, 256, 256, 261, 351], "ζ = 1/2": [65, 65, 107, 107, 108, 119, 121, 121, 125, 155, 164, 164, 186, 206, 246, 246, 265, 339], "ζ = 3/4*": [83, 83, 107, 107, 115, 120, 120, 135, 141, 171, 173, 179, 179, 207, 230, 230, 277, 319], "ζ = 1": [90, 90, 109, 109, 115, 117, 117, 139, 151, 158, 192, 193, 193, 201, 216, 216, 293, 300]}, "(ζ, ζ, 0)": {"ζ = 0": [0, 0, 0, 107, 107, 107, 121, 121, 121, 154, 154, 154, 199, 199, 260, 260, 260, 355], "ζ = 1/4*": [44, 49, 84, 106, 109, 111, 119, 120, 123, 152, 159, 163, 194, 201, 253, 254, 260, 347], "ζ = 1/2": [79, 89, 103, 112, 115, 118, 123, 125, 143, 146, 167, 176, 189, 203, 239, 240, 266, 328], "ζ = 3/4*": [93, 103, 104, 114, 117, 118, 122, 137, 144, 146, 172, 186, 200, 203, 224, 226, 284, 307], "ζ = 1": [90, 90, 109, 109, 115, 117, 117, 139, 151, 158, 192, 193, 193, 201, 216, 216, 293, 300]}, "(ζ, ζ, ζ)": {"ζ = 0": [0, 0, 0, 107, 107, 107, 121, 121, 121, 154, 154, 154, 199, 199, 260, 260, 260, 355], "ζ = 1/8*": [28, 28, 55, 106, 109, 109, 120, 120, 121, 154, 154, 158, 198, 198, 257, 257, 260, 352], "ζ = 1/4*": [54, 54, 99, 105, 109, 109, 121, 121, 123, 156, 156, 169, 196, 196, 252, 252, 258, 344], "ζ = 3/8*": [73, 73, 103, 105, 105, 112, 126, 126, 143, 162, 162, 182, 191, 191, 246, 246, 255, 334], "ζ = 1/2": [81, 81, 101, 101, 103, 112, 128, 128, 154, 168, 168, 186, 186, 188, 244, 244, 253, 330]}}, "density_of_states": {"bin_width_cm-1": 20, "percent_of_modes": [0, 0, 1, 3, 6, 25, 12, 9, 7, 11, 4, 7, 5, 4, 1, 2, 3, 1]}, "mean_frequency_cm-1": 164, "mean_frequency_by_element_cm-1": {"Zr": 142, "Cu": 169}, "debye_temperature_of_the_mean_frequency_K": 315, "widest_gap_cm-1": 9, "branch_groups": [{"branches": 14, "range_cm-1": [0, 207], "kinetic_energy_percent": {"Cu": 79, "Zr": 21}}, {"branches": 3, "range_cm-1": [216, 293], "kinetic_energy_percent": {"Cu": 98}}, {"branches": 1, "range_cm-1": [300, 355], "kinetic_energy_percent": {"Cu": 100}}], "zero_point_energy_meV_per_atom": 30.5, "vibrational_free_energy_meV_per_atom": {"50 K": 30, "100 K": 27, "200 K": 8, "298 K": -22, "600 K": -156, "1000 K": -393}, "vibrational_entropy_J_per_K_mol_atoms": {"50 K": 2.9, "100 K": 10.9, "200 K": 24.4, "298 K": 33.5, "600 K": 50.4, "1000 K": 63.0}, "isochoric_heat_capacity_J_per_K_mol_atoms": {"50 K": 7.1, "100 K": 16.1, "200 K": 22.0, "298 K": 23.5, "600 K": 24.6, "1000 K": 24.8}, "isochoric_specific_heat_at_298_K_J_per_g_K": 0.345, "mean_on_site_force_constant_N_per_m": {"Zr": 117, "Cu": 125}, "rms_displacement_along_one_axis_at_298_K_Å": {"Zr": 0.076, "Cu": 0.084}, "rms_displacement_along_one_axis_at_0_K_Å": {"Zr": 0.038, "Cu": 0.043}}, "ground_state": {"method": "r²SCAN", "program": "dft", "energy_above_hull_meV_per_atom": 1, "magnetic_order": "none"}, "notes_on_the_results": {"notes": ["The zone's boundary is listed only where a wave doubles the cell. The softest mode there has 81% of its kinetic energy on Cu and 19% on Zr, and moves the atoms mostly across the wavevector. Cu moves furthest."]}, "run_times": {"this_property": ["r²SCAN single point (6 atoms, 12×12×12 k-mesh): 13 s on 4 vCPUs (AMD EPYC).", "r²SCAN single point, 24 runs: from 22 s (6 atoms, 12×12×12 k-mesh) to 3.2 min (12 atoms, 864 k-points) on 16 vCPUs, summing to 36 min.", "phonopy, phonon spectrum and thermal properties from given force constants (6 atoms): 2 s on 4 vCPUs (AMD EPYC).", "phonopy, phonon density of states from given force constants (6 atoms): 2 s on 4 vCPUs (AMD EPYC).", "phonopy, phonon dispersion from given force constants (6 atoms): 1 s on 4 vCPUs (AMD EPYC).", "Together these used 9.7 vCPU-hours."]}}